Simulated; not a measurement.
{"step": "HCOOH* → COOH* + H*", "covered_by": "PhMe*, 2 in the cell, or 1.1 a nm²", "abbreviations": {"PhMe": "toluene, C7H8"}, "face": "Mo(110)", "about": "Part of a network of reactions for the thermal atomic layer deposition of Mo on itself. The slab was cut from the crystal at rev-vdW-DF2's lattice (a = 3.149 Å), and is 6.7 Å thick, with its lowest 50% of atoms held. In rev-vdW-DF2's tests of this slab with Cl, CO and an adatom, a finer k-mesh than the energies' moved an energy of adsorption by up to 0.03 eV (1.5%), a wider cell (where the site was the same) by 0.02 eV (0.8%), and more held layers by 0.02 eV (0.9%), where the percentages are of those energies' mean size. ", "method": "Plane-wave PAW DFT in our DFT code. rev-vdW-DF2 made the structures and vibrations, from starts that learned potentials proposed, and r²SCAN+rVV10, optB88-vdW and RPBE are single points on those structures. optB88-vdW is close kin to rev-vdW-DF2, so their agreement shows little. RPBE has no dispersion, so it binds large fragments too weakly, to the slab and to each other. A star marks what is adsorbed. Energies are electronic, with no zero-point energy unless they say so. PET-MAD ran with D3 dispersion. The slab is Mo100, with its lowest 50 atoms held, in a cell of 1.75 nm² by 25 Å, with a dipole correction. Its k-mesh is 2×2 shifted for structures and 3×3 for energies, which are extrapolated from a Gaussian smearing of 0.2 eV. Each energy had a search for lower electronic states. rev-vdW-DF2's also tested for a magnet, and the other methods have spin only where it found one. In a bond or a structure the slab's atoms are marked (s) and the layer's (l), and z is from the slab's highest atom under the layer alone. Atoms count as bonded within 1.22 times the sum of their covalent radii plus 0.1 Å, and hollows of different stacking aren't told apart. Wavenumbers are with the slab held still, so by the reduced mass the stretch of a bond to one of its atoms is too low, by up to about half where that atom is much the lighter. The layer is held still too, so the stretch of a heavy atom's bond to one of its light atoms can be several times too low. The layer's copies are spectators, and whatever the equation names is added to them. Every structure has that same count, which stay whole on the slab but are arranged anew, and its energy is taken against the layer alone, as its own search arranged it, which needn't be the lowest way. What is added can squeeze the spectators into the rest of a small cell, which can cost more than on a wide face at this coverage. Only a metal atom that is added, bare or in a complex, may bond to spectators, and not if one of its ligands is their like. Any other bond to one counts as another species, and so as another step. Whether such a layer would form, or last at a process's temperature, isn't tested here. Each reactant and product is at its lowest found, in a cell of its own with the whole layer.", "the_layer_alone_in_rev-vdW-DF2": {"copies_by_their_bonds": {"C to 1 Mo (×3); C to 2 Mo (×2); C to 3 Mo": 2}}, "search": "The learned potential PET-MAD began 18 scans and 40 guesses with the bonds half made, tried tops in 64 further arrangements of the spectators, and refined the lowest. DFT tried 3 of its lowest paths, and a lower one may exist. Moves between sites, of the spectators too, are taken to be faster than the step.", "known_errors": ["Against 15 barriers of small molecules on Ru, Rh, Ir and NiAl, derived from measurements (three are those of functionals that match molecular beams, one of them RPBE), the mean absolute error was 0.41 eV (46% of the mean size) in rev-vdW-DF2, 0.50 (55%) in r²SCAN+rVV10, 0.35 (39%) in optB88-vdW and 0.16 (18%) in RPBE. On average rev-vdW-DF2 put the 7 from the gas 0.56 eV (77%) too low, the 5 splittings on the surface 0.29 eV (31%) too low and the 3 recombinations 0.28 eV (22%) too high. In rev-vdW-DF2, 29 differences between them of over 0.2 eV (0.87 on average) were 58% off, and 86% had the right sign. So rev-vdW-DF2 missed our pass mark (0.2 eV and 25%, with differences under 50% off and 85% right in sign). RPBE met it. Trends between faces are barely tested. No measured case had a halogen, a precursor or a large ligand, or was on Mo or a silicide.", "That check is of clean faces. Among spectators only two values were checked, water's binding among O on Ru and CO's barrier to burning among O on Rh (with 0.44 of a layer, against the measured 0.5), and the mean absolute error was 0.18 eV (20% of the mean size) in rev-vdW-DF2, 0.33 (37%) in r²SCAN+rVV10, 0.18 (21%) in optB88-vdW and 0.27 (30%) in RPBE. These are too few for a pass.", "A lower arrangement may exist. A fragment that is no step's reactant has seldom had such a start.", "Of 161 random states and tops on covered faces, a search twice as long from another seed found one lower by over 0.1 eV for 29 (18%), by 1.12 eV at most, and only a higher one for 25. It found one for 1 of the 2 that had none.", "In 14 random cases with no spin in the narrower cells, VASP's r²SCAN+rVV10 gave the saddles' heights over their two ends within 0.008 eV of this program's on average (1.0% of their mean size), and 0.04 eV at worst."], "outcome": "The top is a saddle that was converged on DFT's forces, with a negative curvature along its mode. DFT relaxations from its two sides gave the structures before and after it. Those could stop at 0.05 eV/Å, so either may be a shelf and no true minimum.", "top_above_the_reactants_eV": {"covered": {"rev-vdW-DF2": 0.36, "r²SCAN+rVV10": 0.36, "optB88-vdW": 0.44, "RPBE": 0.22, "range": "0.22 eV, 64% of their mean size (0.08 eV without RPBE)"}, "clean": {"rev-vdW-DF2": 0.42, "r²SCAN+rVV10": 0.41, "optB88-vdW": 0.49, "RPBE": 0.29}}, "top_above_the_free_molecule_eV": {"covered": {"rev-vdW-DF2": -1.32, "r²SCAN+rVV10": -1.57, "optB88-vdW": -1.28, "RPBE": -0.4, "range": "1.17 eV, 102% of their mean size (0.29 eV without RPBE)", "signs": "agree"}, "clean": {"rev-vdW-DF2": -1.27, "r²SCAN+rVV10": -1.53, "optB88-vdW": -1.23, "RPBE": -0.38}}, "top_above_the_products_eV": {"covered": {"rev-vdW-DF2": 0.85, "r²SCAN+rVV10": 0.92, "optB88-vdW": 0.84, "RPBE": 0.74, "range": "0.18 eV, 21% of their mean size (0.08 eV without RPBE)"}, "clean": {"rev-vdW-DF2": 0.84, "r²SCAN+rVV10": 0.94, "optB88-vdW": 0.83, "RPBE": 0.79}}, "reaction_energy_eV": {"covered": {"rev-vdW-DF2": -0.49, "r²SCAN+rVV10": -0.56, "optB88-vdW": -0.4, "RPBE": -0.53, "range": "0.16 eV, 32% of their mean size (0.16 eV without RPBE)", "signs": "agree"}, "clean": {"rev-vdW-DF2": -0.42, "r²SCAN+rVV10": -0.53, "optB88-vdW": -0.34, "RPBE": -0.51}}, "rise_of_the_top_from_the_clean_face_eV": {"rev-vdW-DF2": -0.05, "r²SCAN+rVV10": -0.05, "optB88-vdW": -0.05, "RPBE": -0.02, "range": "0.03 eV, of values near zero (0.00 eV without RPBE)", "signs": "too near zero to tell"}, "rates": {"about": "By transition-state theory, at kT/h over the highest in free energy of the top and the two sides, with no tunnelling, diffusion or count of equivalent paths. Where two fragments meet, a constant is per site, and is to be multiplied by both coverages. The adsorbate's atoms vibrate harmonically on a rigid slab, with imaginary modes and those under 50 cm⁻¹ raised to that, which understates the entropy of what is loosely bound. They leave out the layer's own vibrations and the entropy of its arrangements.", "°C": [200, 300, 400], "forward": {"rev-vdW-DF2_zero_point_change_to_the_top_eV": -0.14, "rev-vdW-DF2_prefactor_over_the_top_at_300_°C_per_s": "2.1e+13", "log10_rate_constant_per_s": {"rev-vdW-DF2": [10.9, 11.4, 11.7], "r²SCAN+rVV10": [10.9, 11.4, 11.8], "optB88-vdW": [10.1, 10.7, 11.2], "RPBE": [12.5, 12.7, 12.8], "range": [2.4, 2.0, 1.6], "range_without_RPBE": [0.8, 0.7, 0.6]}}, "backward": {"rev-vdW-DF2_zero_point_change_to_the_top_eV": 0.0, "rev-vdW-DF2_prefactor_over_the_top_at_300_°C_per_s": "6.1e+12", "log10_rate_constant_per_s": {"rev-vdW-DF2": [3.7, 5.3, 6.5], "r²SCAN+rVV10": [3.0, 4.7, 5.9], "optB88-vdW": [3.8, 5.4, 6.5], "RPBE": [4.8, 6.3, 7.2], "range": [1.8, 1.6, 1.3], "range_without_RPBE": [0.8, 0.7, 0.6]}}, "from_the_gas": {"about": "Of an ideal gas that is trapped at every collision, and then either leaves or takes this step, on 15 sites a nm². It assumes a free way to where the path begins, which may be a ready hole in the layer, so the real chance may be orders of magnitude lower.", "collisions_per_site_and_s_at_10_Pa": [12000.0, 11000.0, 10000.0], "log10_chance_per_collision_if_the_way_in_is_free": {"rev-vdW-DF2": [0.0, 0.0, 0.0], "r²SCAN+rVV10": [0.0, 0.0, 0.0], "optB88-vdW": [0.0, 0.0, 0.0], "RPBE": [0.0, -0.3, -0.6], "range": [0.0, 0.3, 0.6], "range_without_RPBE": [0.0, 0.0, 0.0]}}}, "in_rev-vdW-DF2": {"apart": {"HCOOH*": "O to 2 Mo; C to 1 Mo; O to 1 Mo", "H*": "H to 3 Mo", "COOH*": "O to 3 Mo; C to 3 Mo"}, "along_the_path": {"before": {"eV_against_the_top_on_the_structures_mesh": -0.08, "parting_C2–H3_Å": 1.17, "bonded": "O to 2 Mo; C to 3 Mo; H to 1 Mo"}, "top": {"eV_against_the_top_on_the_structures_mesh": 0.0, "parting_C2–H3_Å": 1.42, "bonded": "O to 2 Mo; C to 2 Mo; H to 1 Mo"}, "after": {"eV_against_the_top_on_the_structures_mesh": -0.79, "parting_C2–H3_Å": 3.12, "bonded": "O to 2 Mo; C to 3 Mo; H to 3 Mo"}}, "at_the_top": {"bonds_to_the_slab_Å": {"O1–Mo(s)": [2.22, 2.23], "C2–Mo(s)": [2.13, 2.58], "H3–Mo(s)": [1.82]}, "own_bonds_Å": {"O1–C2": 1.36, "C2–O4": 1.37, "O4–H5": 0.98}, "bader_charge_e": -1.0, "bader_charges_e": {"O1": -1.13, "C2": 0.77, "H3": -0.12, "O4": -1.08, "H5": 0.56}, "work_function_eV": {"the_layer_alone": 3.99, "with_it": 3.84}, "wavenumbers_cm-1": "572i 92 149 225 240 346 381 502 637 822 974 1098 1279 1663 3539", "to_the_nearest_spectators_Å": ["O4–H(l) 3.01", "O1–H(l) 4.38"], "structure_Å": "O1 0.00 0.00 1.65; C2 1.35 0.18 1.63; H3 1.51 1.59 1.62; O4 1.97 -0.28 2.76; H5 1.26 -0.61 3.36; Mo(s) 0.20 -1.37 -0.09; Mo(s) -0.81 1.18 -0.06; Mo(s) 2.06 1.23 -0.08; H(l) 4.78 -1.36 2.59; H(l) -1.94 3.90 2.14"}}, "notes": ["Some of the clean face's values are from a cell of another width."], "doubts": ["The barrier to getting through the layer from the gas has no estimate here, and may be what limits this step."], "run_times": ["a search for a fragment's layers with the learned potential PET-MAD (175 atoms): 1,630 s on 16 vCPUs (AMD EPYC).", "anneals by molecular dynamics, and relaxations with a learned potential, and not DFT (130 atoms): 56 s on one shared H100.", "relaxations with a learned potential, and not DFT (130 atoms): 2 s on one shared H100.", "rev-vdW-DF2 relaxation of a slab in our DFT code, 4 runs (130 atoms): 280 to 447 s each on 16 vCPUs (AMD EPYC).", "rev-vdW-DF2 single point on a slab in our DFT code, with a search for lower electronic states, 3 runs (130 to 135 atoms): 67 to 1,751 s each on 16 vCPUs (AMD EPYC, Intel Xeon).", "a search for a fragment's poses with the learned potential PET-MAD (105 atoms): 440 s on 16 vCPUs (AMD EPYC).", "a search for a step's saddles with the learned potential PET-MAD, 2 runs (105 to 135 atoms): 1,459 to 1,588 s each on 16 vCPUs (AMD EPYC).", "a search for a fragment's poses among spectators with the learned potential PET-MAD (135 atoms): 1,172 s on 16 vCPUs (Intel Xeon).", "rev-vdW-DF2 search for a saddle and its ends in our DFT code, with the learned potential PET-MAD choosing the steps (135 atoms): 2,123 s on 16 vCPUs (AMD EPYC).", "r²SCAN+rVV10 single point on a slab in our DFT code, with a search for lower electronic states, 2 runs (130 to 135 atoms): 306 to 367 s each on 16 vCPUs (AMD EPYC).", "optB88-vdW single point on a slab in our DFT code, with a search for lower electronic states, 2 runs (130 to 135 atoms): 108 to 125 s each on 16 vCPUs (AMD EPYC).", "RPBE single point on a slab in our DFT code, with a search for lower electronic states, 2 runs (130 to 135 atoms): 120 to 140 s each on 16 vCPUs (Intel Xeon).", "rev-vdW-DF2 force constants of an adsorbate by finite differences in our DFT code (135 atoms): 981 s on 16 vCPUs (AMD EPYC)."]}